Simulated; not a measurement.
{"formula": "MgIBr", "space_group": "P2_1/m", "property": "spin–orbit splittings at the band edges", "method": {"name": "r²SCAN with spin–orbit coupling", "program": "dft", "known_error": "In our tests on 11 semiconductors with no atom heavier than tellurium, r²SCAN's split-off energies were typically 5% under the measured ones (in Carrier and Wei, arXiv:cond-mat/0403409), while its gaps are usually too narrow, and its spin splittings have had only one test against measurement (Sakano et al., arXiv:1205.3005)."}, "notes": ["The bands, and so the gap, were made self-consistent with spin–orbit coupling, with no atom moved.", "The crystal has an inversion, which with time reversal keeps every level twofold, so no band's spins are split.", "The remaining notes are on the crystal's structure and ground state.", "The gap of a halide in r²SCAN+rVV10 is typically 25 to 35% too narrow, by our tests.", "With spin–orbit coupling a gap in r²SCAN+rVV10 is usually too narrow, so it needn't be nearer the real one than the gap without."], "structure": {"cell": {"a": 6.732, "b": 4.008, "c": 6.897, "beta": 92.33}, "sites": [["Mg", "2e", 0.0039, 0.25, 0.2409], ["I", "2e", 0.2521, 0.25, 0.5943], ["Br", "2e", 0.7817, 0.25, 0.9097]], "relaxed_in": "r²SCAN+rVV10", "starting_structure": "a calculated one from the Alexandria database"}, "values": {"r²SCAN_gap_without_the_coupling_eV": 4.33, "r²SCAN_gap_with_the_coupling_eV": 4.11, "valence_top_at": "Γ", "conduction_bottom_at": "Γ", "valence_spin_splitting_meV": 0, "valence_spin_splitting_coefficient_α_eV_Å": 0, "conduction_spin_splitting_meV": 0, "conduction_spin_splitting_coefficient_α_eV_Å": 0}, "ground_state": {"method": "r²SCAN+rVV10", "program": "dft", "energy_above_hull_meV_per_atom": 13, "magnetic_order": "none"}, "notes_on_the_results": {"notes": ["Without the coupling, neither edge is a threefold level that lies clear of the other bands, so no split-off energy is given.", "The remaining notes are on the crystal's structure and ground state.", "The crystal's relaxation began in space group P-1 with 6 atoms in the primitive cell, and ended within 0.03 Å of the higher symmetry of space group P2_1/m."]}, "run_times": {"this_property": ["r²SCAN single point, 2 runs (6 atoms): 15 s (48 k-points) and 39 s (192 k-points) on 4 vCPUs (Intel Xeon).", "r²SCAN single point with band energies, 2 runs (6 atoms, 48 k-points): 14 s (bands at 7 k-points) and 25 s (bands at 176 k-points) on 4 vCPUs (Intel Xeon).", "r²SCAN+SOC single point with band energies (6 atoms, 48 k-points, with a search for the band edges over many further k-points): 8 s on 16 vCPUs (Intel Xeon).", "Together these used 8.3 vCPU-minutes."]}}